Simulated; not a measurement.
{"formula": "LaPdSn4", "space_group": "Cmcm", "property": "optical response and colour of a metal", "method": {"name": "r²SCAN", "program": "dft", "known_error": "In our tests on 21 metals, its reflectance near 633 nm missed the measured one by 4 percentage points in the median, but by 19 to 28 in copper, TiN and AuAl₂, and in an earlier test by 38 in VN."}, "notes": ["The spectrum is that of independent particles, without local fields or spin–orbit coupling. The free electrons' damping isn't calculated, but taken as 0.1 eV. The transitions between bands are smeared by 0.1 eV, and their lifetimes, which would smooth peaks and dips, are left out.", "A reflectance is a flat surface's at normal incidence, and the colour is that of its mirror reflection in daylight. They and ε are means over polarisations. The film is free-standing and has that mean ε, and the sunlight is AM1.5G. The sphere is far smaller than the wavelength, and a value for a range is a mean over photon energy.", "r²SCAN misplaces the f levels of La, so the transitions from or to them are unreliable.", "The lowest plasmon is taken as the first energy at which ε₁ rises through zero with an ε₂ under 2, or under 5 if that zero is sharp. The strongest peak of energy loss can lie far higher. Over 8 eV ε₁ often grazes zero, so the plasmon can be many eV wide, and another zero could have counted. Its energy hasn't been tested against measurement."], "caution": "The crystal's structure or ground state is in some doubt; see the notes after the results.", "values": {"unscreened_plasma_energy_of_free_electrons_eV": 4.45, "least_unscreened_plasma_energy_over_polarisations_eV": 2.69, "polarisation_of_plasmon_and_onset": "along c", "lowest_plasmon_eV": 13.41, "interband_onset_eV": null, "reflectance_percent": {"450 nm": 60, "550 nm": 65, "633 nm": 65, "650 nm": 65}, "permittivity_at_633_nm": {"ε1": -7.7, "ε2": 28}, "interband_ε2": {"0.5 eV": 66, "0.75 eV": 49, "1 eV": 38, "1.25 eV": 33, "1.5 eV": 34, "2 eV": 27, "3 eV": 13, "5 eV": 5.9}, "plasmonic_quality_−ε1/ε2_at_633_nm": 0.28, "colour_CIELAB": {"L*": 84, "a*": -2, "b*": 4, "C*": 4}, "sunlight_absorbed_by_an_opaque_piece_percent": 34, "daylight_through_a_10_nm_film_percent": 18, "width_of_hyperbolic_range_eV": 0.0, "absorption_of_a_small_sphere_in_water_um2_per_um3": {"400 to 700 nm": 14, "700 to 1350 nm": 3.8}, "mean_interband_ε2_from_800_to_2500_nm": 42}, "structure": {"cell": {"a": 4.414, "b": 21.344, "c": 6.566}, "sites": [["La", "4c", 0, 0.4021, 0.25], ["Pd", "4c", 0, 0.6937, 0.25], ["Sn", "4a", 0, 0, 0], ["Sn", "4c", 0, 0.5688, 0.25], ["Sn", "8f", 0, 0.1968, -0.0023]], "relaxed_in": "r²SCAN", "starting_structure": "a calculated one from the Alexandria database"}, "ground_state": {"method": "r²SCAN", "program": "dft", "energy_above_hull_meV_per_atom": 63, "magnetic_order": "none"}, "notes_on_the_results": {"notes": ["The free electrons' plasma energy is 4.45 eV (5.0 along a, 2.7 along b and 5.2 along c). The plasmon is given for light polarised along c, where the crystal conducts best. With the transitions between bands, the lowest plasmon lies at 13.41 eV, where that polarisation's ε₁ rises through zero and ε₂, with the free electrons' part, is 0.50.", "For light polarised along c, the ε₂ of the transitions between bands is already over 1 at 0.3 eV, the lowest energy that is looked at, so no onset is given. A clear window, in which it stays under 1 just above the plasmon, is looked for only where the plasmon lies under 5 eV.", "At 633 nm, depending on the polarisation, it reflects 64% along a, 62% along b and 69% along c, a contrast of 6 points by the unrounded values.", "The absorption of a small sphere of it in water has no strong, clear peak between 0.5 and 5 eV, but rises to 89 μm² per μm³ by 5 eV. The sphere's plasmon needs ε₁ near −3.5 and a small ε₂.", "From 0.50 eV to 1.89 eV, ε₁ is negative for one polarisation and positive for another. But to count as hyperbolic it has to be larger in size than ε₂ in both, and no such range is 0.05 eV wide. Within that stretch it comes nearest at 1.12 eV, where ε is −15 + 35i along a, 17 + 34i along b and −26 + 41i along c.", "The remaining notes are on the crystal's structure and ground state.", "The crystal's relaxation moved far from the starting structure."]}, "run_times": {"this_property": ["r²SCAN single point with independent-particle optics (12 atoms, 240 k-points, 120-point k-mesh for the optics, 207 bands, k·p interpolation between the k-points): 2.1 min on 4 vCPUs (AMD EPYC)."]}}